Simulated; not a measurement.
{"formula": "Na2BeSiO4", "space_group": "P2_1/c", "property": "relaxed structure and formation energy", "method": {"name": "r²SCAN", "program": "dft", "known_error": "On oxides and halides in our tests, it missed measured formation enthalpies by 0.07 eV per atom and volumes by 1% on average. Its competing phases and elements may have used any of our builds. Put on one zero, their energies agreed within 0.13 meV per atom in nine of ten, but about one magnetic run in fifty ended in another state."}, "notes": ["A learned potential took the relaxation's first steps, and DFT finished it. No distortion of lower symmetry was looked for, except any that an order of spins or orbitals brings, so the crystal may be unstable against one.", "The hull is built from a list of measured and predicted phases of these elements, in the same method. Most of those were relaxed by a learned potential and then loosely by DFT, which in a few left the potential's cell as it was.", "A label such as Na1 counts that element's sites, in the structure's order.", "The formation energy is relative to bcc Na, hcp Be, diamond Si and O₂ molecules.", "The gap in r²SCAN is typically 20 to 30% too narrow, by our tests."], "structure": {"cell": {"a": 7.023, "b": 4.938, "c": 9.896, "beta": 90.03}, "sites": [["Na", "4e", 0.0015, 0.2097, 0.1102], ["Na", "4e", 0.2642, 0.6837, 0.1397], ["Be", "4e", 0.499, 0.6582, 0.412], ["Si", "4e", 0.278, 0.156, 0.3419], ["O", "4e", 0.0605, 0.2354, 0.3756], ["O", "4e", 0.3143, 0.6635, 0.8787], ["O", "4e", 0.3174, 0.207, 0.1807], ["O", "4e", 0.4385, 0.168, 0.9254]], "relaxed_in": "r²SCAN", "before_relaxation": {"source": "a calculated one from the Materials Project", "space_group": "P2_1/c", "cell": {"a": 7.01, "b": 4.935, "c": 9.889, "beta": 90.01}, "sites": [["Na", "4e", 0.002, 0.2086, 0.1096], ["Na", "4e", 0.2657, 0.6831, 0.1408], ["Be", "4e", 0.4987, 0.6585, 0.4122], ["Si", "4e", 0.2766, 0.1561, 0.3422], ["O", "4e", 0.0584, 0.2358, 0.3755], ["O", "4e", 0.3133, 0.6633, 0.8796], ["O", "4e", 0.3172, 0.2067, 0.1808], ["O", "4e", 0.4376, 0.1677, 0.9254]]}}, "values": {"formation_energy_eV_per_atom": -2.679, "energy_above_hull_meV_per_atom": 0, "cohesive_energy_eV_per_atom": 5.43, "band_gap_eV": 5.46, "gap_is_direct": false, "least_direct_gap_eV": 5.59, "density_g_per_cm3": 2.85, "volume_Å3_per_atom": 10.73, "magnetic_order": "none", "dimensions_of_bonding": 3, "is_polar": false, "nearest_neighbours_Å": {"Be–O": 1.6, "Si–O": 1.61, "Na–O": 2.3}, "neighbours": {"Na1 and Na2": "6 O at 2.30 to 2.66 Å", "Be": "4 O (2 at 1.60 and 2 at 1.67 Å) [BeO₄ tetrahedron, angles 91 to 117°]", "Si": "4 O (1 at 1.61, 2 at 1.64 and 1 at 1.65 Å) [SiO₄ tetrahedron, angles 107 to 115°]", "O1": "1 Si at 1.61 Å and 5 Na at 2.30 to 2.66 Å", "O2 and O3": "1 Be at 1.60 Å, 1 Si at 1.64 Å and 3 Na at 2.31 to 2.64 Å", "O4": "1 Si at 1.65 Å, 2 Be at 1.67 Å and 1 Na at 2.30 Å"}, "shortest_distances_of_other_pairs_Å": {"Be–Be": 2.34, "Na–Be": 2.9, "Be–Si": 2.96, "Na–Si": 2.99, "Na–Na": 2.99}, "lowest_mixture_of_other_formulas": [{"formula": "Na2SiO3", "space_group": "Cmc2_1", "share_of_atoms": 0.75, "formation_energy_eV_per_atom": -2.555, "structure_is_from": "the Materials Project"}, {"formula": "BeO", "space_group": "P6_3mc", "share_of_atoms": 0.25, "formation_energy_eV_per_atom": -2.978, "structure_is_from": "the Materials Project"}], "energy_above_that_mixture_meV_per_atom": -19}, "measured": ["Measured on Na2BeSiO4 (Pca21): volume 10.51 Å³/atom (diffraction)."], "notes_on_the_results": {"notes": ["Through its 6 O, Na1 shares edges with 8 Na and 2 Si, and corners with 4 Na (Na–O–Na 159 to 161°), 2 Be and 2 Si. Through its 6 O, Na2 shares edges with 4 Na, 2 Be and 1 Si, and corners with 4 Na (Na–O–Na 155°), 2 Be and 4 Si. Through its 4 O, Be shares edges with 2 Na and 1 Be, and corners with 4 Na and 4 Si. Through its 4 O, Si shares edges with 3 Na, and corners with 6 Na and 4 Be.", "Another structure of this formula, one from the Materials Project in space group Pca2_1, lies 8 meV per atom above the crystal.", "The relaxed crystal is itself among the listed phases, one from the Materials Project, and the Materials Project or the COD lists a sample in its space group.", "No moments survive from a start with parallel spins.", "The band gap is indirect, from the zone-boundary point k = (0, 0.5, 0) to Γ. The least direct gap lies at Γ. Here k is in the reciprocal axes of the conventional cell."]}, "run_times": {"relaxation_and_ground_state": ["The learned potential PET-MAD, first guess at the structure, which DFT may not use (32 atoms): 20 s on 4 vCPUs (AMD EPYC).", "r²SCAN single point, 2 runs (32 atoms): 18 s (108 k-points) and 24 s (32 k-points, spin-polarised) on 4 vCPUs.", "r²SCAN relaxation (32 atoms, 32 k-points, 5 steps): 33 s on 4 vCPUs (Intel Xeon Platinum 8488C).", "r²SCAN single point with band energies (32 atoms, 32 k-points, bands at 68 k-points): 20 s on 16 vCPUs (Intel Xeon).", "r²SCAN single point with band energies (32 atoms, 32 k-points, bands at 10 k-points): 9 s on 4 vCPUs (AMD EPYC).", "Together these used 12 vCPU-minutes."]}}